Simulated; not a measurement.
{"material": "amorphous SiO₂/largely crystalline HfO₂ with an oxide layer of 75% Na and 25% Dy", "family": "dipole layers between amorphous silica and largely crystalline hafnia", "design": {"dopant": "Na", "codopant": "Dy", "share": 25}, "added_cations_1e14_per_cm2": {"Dy": 1.81, "Na": 5.44}, "method": "Learned potentials made this structure. NEP89 quenched the two films, and PET-MAD relaxed them, and then, with every mass set to 25 u, melted the middle of the stack at 5000 K, held it at 3200 K for 4.5 ps, cooled it to 1400 K in 9 ps and then to 100 K, and relaxed it. r²SCAN in our DFT code at 500 eV (PAW, Γ point, dipole correction) then relaxed it for up to 12 steps, towards 0.12 eV/Å. Atoms tagged 0 stayed where the potentials put them, and those tagged 2 moved as one body. The undoped stacks' and crystalline oxides' values were calculated beforehand in our DFT code, with the same PAW files. A threshold shift is the vacuum step of a blank, which is the same stack with a layer of HfO₂, less this stack's. The learned potential is poor for open 4f shells, so it melted Y in place of Dy, and only the DFT relaxation tells the two apart. There Dy is trivalent, with its 4f electrons held in the core, so their levels are left out of the gap.", "check_against_measurements": "This method missed its check: for six elements, differences between mean shifts were 0.32 V off, where 0.25 was allowed and predicting no change gives 0.44. That supports a large change's direction, and not its size. The other quantities are unchecked. Measured with Dy alone, in other stacks: about −0.25 V from a 1 nm cap, of which an unknown share reached the interface (Van Elshocht et al., Journal of Vacuum Science and Technology B 27, 209, 2009). No measured shift was compared for Na.", "limits": "There is no silicon channel, gate metal or fixed charge, and the layer was put at the interface by hand. The potentials have no explicit long-range electrostatics. PET-MAD's energies favour large dipoles more than r²SCAN's do, so it probably exaggerates differences between layers. The slab's free faces can set its gap. The melt's height is fixed by an assumed volume for each oxide, which the added thickness mostly repeats.", "note": "This is one small glass. Its step scatters from glass to glass by 0.6 to 1.2 V, depending on the layer, so only the mean of many is a prediction. A state's shares are as our DFT code divides it among the atoms, and another division would give other shares.", "caution": "Some of these results are doubtful; see the notes after them.", "zero_of_the_shifts": "The blank only adds HfO₂ to HfO₂, which should shift nothing, yet its vacuum step lies 0.26 ± 0.05 V from that of the stack with no layer, for an unknown cause. So the zero of these shifts is unsure by about that much, and those from the blank were mostly more negative than the measured ones.", "threshold_shift_of_all_cells_V": {"mean": -1.34, "standard_error": 0.082, "cells": 127, "mean_from_the_stack_with_no_layer": -1.087}, "r2SCAN": {"vacuum_step_hafnia_less_silica_eV": 0.632, "slab_gap_eV": 3.654, "highest_filled_state_shares": {"Si": 0.0, "O": 0.95, "Hf": 0.05, "Na": 0.0, "Dy": 0.0}, "lowest_empty_state_shares": {"Si": 0.25, "O": 0.68, "Hf": 0.01, "Na": 0.06, "Dy": 0.0}, "threshold_shift_V": -2.544, "largest_force_left_eV_per_angstrom": 0.178, "dopants": {"Dy": {"effective_coordination_number": 4.53, "oxygen_bond_angstrom": 2.175, "share_of_its_oxygens_on_Si": 0.56, "share_of_its_oxygens_on_Hf": 0.56}, "Na": {"effective_coordination_number": 4.32, "oxygen_bond_angstrom": 2.439, "share_of_its_oxygens_on_Si": 0.89, "share_of_its_oxygens_on_Hf": 0.42}}, "Si_O_Si_bridges": 40, "oxygens_on_one_Si": 16, "O_O_bonds": 0}, "structure_from_the_learned_potentials": {"cell_angstrom": [10.5, 10.5, 29.0], "elements": "Si Si O O O O Si Si O Si Si Si O O Si O O O O O Si Si Si O Si Si O O Si Si O Si O O O O O Si Si O O O O O O O O O O O Si O Si O O O Si O O O Si O O O O O O O O Si Si O O O O O O O O Hf Hf O Hf Hf O O Hf O O Hf Hf O O O Hf O O O O O O O Hf O O Hf Hf Hf Hf O O Hf Hf O O O Hf Hf O O O O O O Hf O O Hf Hf O O O O Hf O O Hf O O O Hf O Hf O Na Na O O O O Na Dy Dy Na Na O Na O", "tags": "01010001011101111101010101100000111011110001101110110101101000011001101012222211222222211221121212121111111222211221222111212212121221111122111111111111111111", "positions_angstrom": [[0.085, 1.847, 6.522], [1.007, 8.102, 9.491], [5.733, 1.923, 9.184], [10.254, 3.574, 10.036], [9.48, 2.924, 5.89], [9.494, 8.159, 6.462], [8.336, 3.964, 6.517], [9.646, 0.214, 16.628], [6.788, 7.422, 6.232], [2.568, 1.937, 10.895], [6.801, 1.968, 10.398], [4.888, 0.354, 11.879], [6.843, 3.628, 5.943], [4.777, 9.264, 12.07], [5.575, 8.12, 11.255], [2.379, 2.51, 12.355], [5.736, 6.904, 12.287], [0.902, 0.203, 12.88], [8.656, 5.58, 6.413], [9.08, 7.754, 11.158], [0.212, 9.227, 6.813], [9.754, 4.493, 11.292], [4.4, 2.756, 8.789], [6.639, 3.303, 11.303], [8.275, 7.118, 6.894], [8.96, 6.813, 9.839], [1.142, 8.921, 10.872], [4.267, 8.167, 5.45], [3.259, 9.254, 6.201], [3.869, 7.798, 8.569], [1.657, 8.867, 6.089], [5.261, 3.991, 6.204], [7.135, 5.029, 13.304], [6.938, 8.806, 10.687], [0.766, 4.899, 17.394], [4.216, 2.88, 5.579], [9.012, 0.461, 15.175], [8.287, 9.122, 11.585], [5.822, 5.973, 13.653], [3.288, 3.154, 9.952], [1.594, 2.156, 5.973], [10.28, 0.24, 6.326], [2.362, 7.375, 8.997], [4.727, 7.757, 9.924], [8.308, 9.367, 19.907], [8.092, 7.309, 8.514], [8.287, 1.779, 9.797], [3.756, 0.796, 10.823], [7.089, 2.422, 13.825], [3.715, 9.208, 7.771], [7.404, 3.542, 12.751], [9.391, 10.281, 11.18], [5.203, 6.975, 6.129], [9.005, 3.515, 12.373], [8.313, 3.641, 8.098], [1.229, 1.086, 10.436], [0.526, 10.395, 11.352], [0.012, 2.103, 8.123], [0.034, 6.792, 9.375], [4.516, 6.73, 7.569], [3.172, 1.799, 6.25], [5.078, 5.465, 5.504], [3.427, 1.845, 7.861], [0.437, 5.298, 11.94], [8.585, 5.388, 10.494], [3.462, 0.288, 5.693], [4.916, 3.97, 7.816], [7.906, 9.154, 13.118], [6.408, 0.752, 11.416], [9.313, 2.744, 8.991], [0.492, 5.382, 15.847], [0.502, 9.185, 8.431], [4.62, 0.988, 13.324], [4.28, 4.306, 21.737], [1.803, 2.55, 23.495], [4.612, 6.055, 23.548], [9.862, 2.548, 23.549], [1.803, 6.053, 23.495], [8.526, 0.57, 17.737], [7.802, 6.346, 16.375], [3.169, 9.552, 22.022], [7.052, 9.554, 23.493], [5.757, 7.801, 23.123], [0.506, 4.298, 23.124], [4.28, 0.803, 21.738], [1.752, 7.803, 21.536], [0.505, 7.799, 23.123], [3.645, 8.543, 17.264], [7.566, 4.724, 17.344], [0.508, 0.798, 23.124], [8.42, 9.551, 22.021], [10.14, 9.137, 16.851], [3.293, 3.859, 17.135], [9.532, 0.8, 21.737], [4.287, 2.897, 18.52], [7.002, 7.799, 21.536], [8.104, 7.645, 17.834], [1.803, 9.551, 23.495], [5.767, 1.578, 18.263], [7.054, 6.054, 23.496], [7.822, 6.099, 19.959], [3.126, 9.695, 19.853], [7.309, 4.311, 19.316], [5.666, 10.48, 15.856], [5.426, 4.301, 19.175], [10.079, 8.268, 18.837], [1.102, 4.89, 19.469], [3.168, 6.055, 22.022], [5.755, 0.801, 23.124], [4.611, 9.552, 23.548], [7.05, 2.551, 23.493], [2.616, 0.843, 13.85], [7.358, 0.68, 19.262], [9.863, 6.049, 23.546], [1.752, 4.302, 21.538], [5.969, 9.646, 18.844], [8.419, 2.549, 22.023], [8.419, 6.05, 22.021], [4.609, 2.555, 23.55], [0.546, 3.9, 15.176], [3.175, 2.404, 20.019], [2.714, 9.774, 14.92], [9.53, 4.297, 21.738], [5.092, 7.094, 18.949], [3.169, 2.554, 22.021], [7.002, 0.801, 21.537], [8.114, 2.533, 19.86], [5.754, 4.303, 23.125], [1.527, 2.868, 16.749], [7.0, 4.303, 21.539], [0.377, 9.972, 19.398], [1.752, 0.804, 21.537], [9.53, 7.8, 21.734], [6.802, 7.835, 19.446], [10.323, 6.3, 19.625], [2.779, 5.905, 19.834], [4.65, 10.3, 17.433], [2.591, 2.234, 15.14], [4.281, 7.804, 21.735], [9.862, 9.549, 23.548], [1.728, 0.891, 19.392], [9.566, 6.138, 15.52], [3.216, 7.813, 19.142], [0.964, 2.795, 18.875], [4.82, 2.991, 14.638], [3.928, 5.868, 16.121], [4.506, 5.151, 13.972], [0.476, 1.132, 16.771], [3.058, 1.12, 17.767], [6.366, 6.727, 15.027], [10.032, 2.144, 13.981], [7.066, 0.285, 14.328], [1.682, 8.458, 16.133], [1.778, 5.082, 9.978], [2.218, 4.57, 13.446], [1.417, 7.701, 18.198], [9.602, 6.792, 13.232], [1.638, 6.397, 15.326]]}, "structure_after_r2SCAN": {"cell_angstrom": [10.5, 10.5, 29.0], "elements": "Si Si O O O O Si Si O Si Si Si O O Si O O O O O Si Si Si O Si Si O O Si Si O Si O O O O O Si Si O O O O O O O O O O O Si O Si O O O Si O O O Si O O O O O O O O Si Si O O O O O O O O Hf Hf O Hf Hf O O Hf O O Hf Hf O O O Hf O O O O O O O Hf O O Hf Hf Hf Hf O O Hf Hf O O O Hf Hf O O O O O O Hf O O Hf Hf O O O O Hf O O Hf O O O Hf O Hf O Na Na O O O O Na Dy Dy Na Na O Na O", "tags": "01010001011101111101010101100000111011110001101110110101101000011001101012222211222222211221121212121111111222211221222111212212121221111122111111111111111111", "positions_angstrom": [[0.085, 1.847, 6.522], [1.008, 8.107, 9.495], [5.733, 1.923, 9.184], [10.225, 3.58, 10.056], [9.48, 2.924, 5.89], [9.494, 8.159, 6.462], [8.336, 3.964, 6.517], [9.427, 0.669, 16.594], [6.788, 7.422, 6.232], [2.524, 1.981, 10.859], [6.796, 2.022, 10.407], [4.81, 0.45, 11.87], [6.843, 3.628, 5.943], [4.748, 9.361, 12.046], [5.576, 8.233, 11.236], [2.313, 2.608, 12.289], [5.701, 7.018, 12.258], [1.078, 0.09, 12.921], [8.656, 5.58, 6.413], [9.047, 7.789, 11.176], [0.212, 9.227, 6.813], [9.747, 4.548, 11.299], [4.4, 2.756, 8.789], [6.646, 3.405, 11.236], [8.275, 7.118, 6.894], [8.948, 6.848, 9.857], [1.152, 8.901, 10.888], [4.267, 8.167, 5.45], [3.259, 9.254, 6.201], [3.869, 7.798, 8.569], [1.657, 8.867, 6.089], [5.261, 3.991, 6.204], [7.08, 5.181, 13.264], [6.942, 8.928, 10.677], [0.811, 5.403, 17.404], [4.216, 2.88, 5.579], [8.733, 0.684, 15.151], [8.28, 9.169, 11.628], [5.806, 6.146, 13.658], [3.257, 3.188, 9.908], [1.594, 2.156, 5.973], [10.28, 0.24, 6.326], [2.362, 7.375, 8.997], [4.742, 7.825, 9.905], [8.057, 9.906, 19.931], [8.092, 7.309, 8.514], [8.278, 1.781, 9.803], [3.727, 0.866, 10.764], [6.993, 2.612, 13.805], [3.715, 9.208, 7.771], [7.342, 3.701, 12.71], [9.441, 10.289, 11.262], [5.203, 6.975, 6.129], [8.964, 3.638, 12.408], [8.313, 3.641, 8.098], [1.202, 1.08, 10.457], [0.572, 10.385, 11.411], [0.012, 2.103, 8.123], [0.019, 6.818, 9.382], [4.516, 6.73, 7.569], [3.172, 1.799, 6.25], [5.078, 5.465, 5.504], [3.427, 1.845, 7.861], [0.462, 5.362, 11.879], [8.579, 5.416, 10.477], [3.462, 0.288, 5.693], [4.916, 3.97, 7.816], [7.836, 9.248, 13.134], [6.351, 0.863, 11.471], [9.313, 2.744, 8.991], [0.489, 5.875, 15.878], [0.502, 9.185, 8.431], [4.51, 1.094, 13.302], [3.978, 4.834, 21.778], [1.501, 3.079, 23.536], [4.31, 6.584, 23.59], [9.56, 3.076, 23.591], [1.501, 6.581, 23.537], [8.363, 1.104, 17.732], [7.763, 6.815, 16.388], [2.867, 10.081, 22.063], [6.75, 10.082, 23.535], [5.455, 8.33, 23.165], [0.204, 4.826, 23.166], [3.978, 1.332, 21.779], [1.45, 8.331, 21.577], [0.203, 8.327, 23.164], [3.508, 8.916, 17.352], [7.507, 5.235, 17.404], [0.206, 1.327, 23.166], [8.118, 10.08, 22.063], [10.016, 9.654, 16.912], [3.254, 4.244, 17.048], [9.23, 1.328, 21.778], [4.108, 3.378, 18.568], [6.7, 8.327, 21.578], [7.937, 8.143, 17.837], [1.501, 10.079, 23.536], [5.505, 2.029, 18.208], [6.752, 6.582, 23.537], [7.617, 6.631, 19.993], [2.879, 10.214, 19.899], [7.113, 4.839, 19.37], [5.555, 10.945, 15.845], [5.244, 4.808, 19.137], [9.878, 8.777, 18.889], [0.9, 5.343, 19.501], [2.867, 6.583, 22.063], [5.453, 1.33, 23.165], [4.309, 10.08, 23.59], [6.748, 3.079, 23.535], [2.559, 1.142, 13.933], [7.122, 1.172, 19.214], [9.561, 6.578, 23.588], [1.45, 4.83, 21.58], [5.748, 10.126, 18.749], [8.117, 3.077, 22.064], [8.118, 6.578, 22.063], [4.307, 3.083, 23.591], [0.519, 4.414, 15.174], [2.914, 2.972, 20.049], [2.808, 10.418, 15.399], [9.228, 4.826, 21.779], [4.901, 7.57, 19.114], [2.867, 3.082, 22.063], [6.7, 1.329, 21.579], [7.829, 3.028, 19.882], [5.452, 4.831, 23.166], [1.451, 3.281, 16.74], [6.698, 4.832, 21.58], [0.138, 10.508, 19.423], [1.45, 1.332, 21.578], [9.228, 8.329, 21.776], [6.6, 8.364, 19.463], [10.139, 6.761, 19.586], [2.527, 6.413, 19.882], [4.371, 10.764, 17.31], [2.509, 2.679, 15.045], [3.979, 8.332, 21.776], [9.56, 10.078, 23.59], [1.527, 1.382, 19.467], [9.553, 6.618, 15.604], [3.039, 8.309, 19.242], [0.747, 3.228, 18.784], [4.87, 3.24, 14.973], [3.865, 6.273, 16.07], [4.488, 5.345, 14.019], [0.163, 1.719, 16.451], [2.768, 1.608, 17.769], [6.328, 6.987, 14.984], [9.566, 2.749, 14.489], [6.88, 0.456, 14.225], [1.557, 8.931, 16.243], [1.778, 5.092, 9.975], [2.268, 4.583, 13.507], [1.23, 8.264, 18.269], [10.288, 7.108, 13.194], [1.578, 6.929, 15.286]]}, "notes_on_the_results": {"known_limit": "Where our DFT code holds a lanthanide's 4f shell in the core, it uses pslibrary's PAW files with an added f projector. That projector was set by agreement with VASP, so a repeat in VASP isn't wholly independent. "}, "run_times": ["melt and quench of 2 cells with the learned potential PET-MAD, 64 runs (158 atoms): 2,603 to 5,170 s each on 4 vCPUs (AMD EPYC, Intel Xeon).", "r²SCAN relaxation in our DFT code, 127 runs (158 atoms): 119 to 779 s each on 16 vCPUs (AMD EPYC, Intel Xeon).", "HSE06 single point in our DFT code, 4 runs (158 atoms): 431 to 1,361 s each on 16 vCPUs (AMD EPYC, Intel Xeon)."]}